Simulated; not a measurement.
{"formula": "MnFe3Al", "space_group": "P2_1/c", "property": "relaxed structure and formation energy", "method": {"name": "r²SCAN", "program": "dft", "known_error": "On magnetic metals in our tests, it missed measured formation enthalpies by 0.08 eV per atom and volumes by 2% on average. Its competing phases and elements may have used any of our builds. Put on one zero, their energies agreed within 0.13 meV per atom in nine of ten, but about one magnetic run in fifty ended in another state."}, "notes": ["A learned potential took the relaxation's first steps, and DFT finished it. No distortion of lower symmetry was looked for, except any that an order of spins or orbitals brings, so the crystal may be unstable against one.", "The hull is built from a list of measured and predicted phases of these elements, in the same method. Most of those were relaxed by a learned potential and then loosely by DFT, which in a few left the potential's cell as it was.", "In our tests the cohesive energies of 22 transition metals missed by 0.4 eV per atom on average, and a compound carries its elements' errors in proportion.", "The states at the Fermi level are averaged over about 0.1 eV.", "A label such as Fe1 counts that element's sites, in the structure's order.", "The formation energy is relative to antiferromagnetic δ-Mn (lower in r²SCAN than its usual form), ferromagnetic bcc Fe and fcc Al.", "Our list of phases has no other structure of this formula, so none was compared.", "r²SCAN puts the magnetic metals Cr, Fe and Co too low in energy beside many of their compounds, so one that has been made can seem unstable, most of all where that element is among its competing phases. In our tests, the formation energies of CoSb, Co₂P, Zr₂Co, HfCo₂, FeGe, FeSi and Cr₃Si lay about 0.1 to 0.2 eV per atom above measured ones, but those of Pt's alloys with Cr or Fe (CrPt₃, FePt, FePt₃ and Fe₃Pt) lay about as far below.", "r²SCAN can give a metal moments that are too large, or that the real one lacks, and can choose the wrong order."], "values": {"formation_energy_eV_per_atom": -0.091, "energy_above_hull_meV_per_atom": 66, "cohesive_energy_eV_per_atom": 4.25, "band_gap_eV": 0.0, "states_at_fermi_level_per_eV_per_atom": 0.56, "unenhanced_sommerfeld_coefficient_mJ_per_K2_per_mol_of_atoms": 1.32, "density_g_per_cm3": 6.58, "volume_Å3_per_atom": 12.59, "magnetic_order": "ferromagnetic", "kind_of_order_is_decided_in_this_method": true, "net_moment_μB_per_formula_unit": 10.83, "dimensions_of_bonding": 3, "is_polar": false, "nearest_neighbours_Å": {"Fe–Fe": 2.38, "Fe–Al": 2.53, "Mn–Fe": 2.56}, "neighbours": {"Mn": "9 Fe at 2.56 to 2.92 Å, 4 Al at 2.59 to 2.84 Å and 1 Mn at 3.06 Å", "Fe1": "6 Fe (4 at 2.46 to 2.51 and 2 at 2.89 to 2.90 Å), 3 Mn (1 at 2.56, 1 at 2.58 and 1 at 2.59 Å) and 4 Al at 2.59 to 3.04 Å", "Fe2": "6 Fe at 2.42 to 2.76 Å, 2 Al at 2.53 and 2.56 Å and 3 Mn (1 at 2.61, 1 at 2.84 and 1 at 2.92 Å)", "Fe3": "6 Fe (4 at 2.38 to 2.49 and 2 at 2.89 to 2.90 Å), 2 Al at 2.53 Å and 3 Mn (1 at 2.57, 1 at 2.58 and 1 at 2.81 Å)", "Al": "9 Fe at 2.53 to 3.12 Å, 4 Mn at 2.59 to 2.84 Å and 1 Al at 2.73 Å"}, "lowest_mixture_of_other_formulas": [{"formula": "Fe5Al", "space_group": "C2/m", "share_of_atoms": 0.6, "formation_energy_eV_per_atom": -0.138, "structure_is_by_analogy": true}, {"formula": "Mn3Al", "space_group": "I4/mmm", "share_of_atoms": 0.267, "formation_energy_eV_per_atom": -0.186, "structure_is_from": "our own calculations"}, {"formula": "Fe3Al", "space_group": "R-3m", "share_of_atoms": 0.133, "formation_energy_eV_per_atom": -0.188, "structure_is_from": "our own calculations"}], "energy_above_that_mixture_meV_per_atom": 66}, "structure": {"cell": {"a": 4.804, "b": 8.342, "c": 7.146, "beta": 118.49}, "sites": [["Mn", "4e", 0.2185, 0.1269, 0.1551], ["Fe", "4e", 0.0082, 0.6251, 0.7551], ["Fe", "4e", 0.1635, 0.6215, 0.1405], ["Fe", "4e", 0.4097, 0.1124, 0.5581], ["Al", "4e", 0.3953, 0.6393, 0.5458]], "relaxed_in": "r²SCAN", "before_relaxation": {"source": "a calculated one from the Alexandria database", "space_group": "P2_1/c", "cell": {"a": 4.739, "b": 8.201, "c": 7.015, "beta": 118.97}, "sites": [["Mn", "4e", 0.2123, 0.1268, 0.1526], ["Fe", "4e", 0.0181, 0.6275, 0.7553], ["Fe", "4e", 0.1872, 0.6164, 0.1508], ["Fe", "4e", 0.392, 0.1188, 0.5452], ["Al", "4e", 0.4029, 0.6369, 0.5559]]}}, "run_times": {"relaxation_and_ground_state": ["The learned potential PET-OMat, first guess at the structure, which DFT may not use (20 atoms): 8 s on 4 vCPUs (Intel Xeon).", "r²SCAN single point, 29 runs (spin-polarised): from 40 s (20 atoms, 40 k-points) to 7.8 min (20 atoms, 180 k-points, light settings) on 4 vCPUs, summing to 57 min.", "r²SCAN single point, 20 runs (spin-polarised): from 15 s (20 atoms, 180 k-points, light settings) to 4.7 min (80 atoms, 100 k-points) on 16 vCPUs, summing to 18 min.", "r²SCAN single point, 4 runs (spin-polarised, light settings): from 3 s (40 atoms, 90 k-points) to 3 s (20 atoms, 180 k-points) on one H100 GPU, summing to 14 s.", "r²SCAN relaxation, 2 runs (20 atoms, spin-polarised): 37 s (168 k-points, 7 steps) and 46 s (144 k-points, 6 steps) on 16 vCPUs (AMD EPYC).", "r²SCAN relaxation, 2 runs (spin-polarised): 9 s (20 atoms, 144 k-points, 8 steps) and 12 s (80 atoms, 45 k-points, 7 steps) on one H100 GPU.", "r²SCAN single point with band energies, 2 runs (20 atoms, 350 k-points, bands at 138 k-points, spin-polarised): 54 to 55 s each on 16 vCPUs (AMD EPYC).", "Together these used 9.4 vCPU-hours and 34 s of an H100."]}}